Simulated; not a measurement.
{"series": "the reactions of one O vacancy (at O86, a vacancy of O) in a stack of amorphous HfO₂ on amorphous InGaZn₄O₇, by the reagent", "what_changes": "the reagent", "about": "These values are gathered from the members' own records, and the series may have further members that aren't given here. A pair of members is compared in the methods that have both. The methods disagree on it if two put it in opposite orders, each by more than any stated margin, and it's otherwise too close to tell if one is within that margin. Signs are counted likewise. A percentage is null where the mean size is within the margin. Agreement between methods doesn't show that they're right.", "quantities": [{"quantity": "the barrier from the start, in eV", "methods_and_checks": [{"for": ["H that leaves", "a proton that strips its H"], "about": "Plane-wave PAW DFT, with waves that fade out about a cutoff of 510 eV and end at 561, the one k-point (¼, ¼, ¼) and 0.01 eV of Gaussian smearing. A learned potential proposed each route, and r²SCAN and HSE06 each relaxed its ends and its elastic band, unless a member's note says otherwise. The other hybrids are single points on HSE06's path, and the other functionals on r²SCAN's. Each member has its own lowest route, so the partner atoms can differ, as well as what the series changes. A route has a start and an end. Each is this route's own local minimum, with the reactants or the products side by side, and their lowest form can lie well under it. Against 10 measured activation energies of H₂'s reaction with dangling bonds and of the H's loss, with zero-point terms, HSE06 was 0.35 eV off on average (16% of their size). That missed our marks, but beat predicting no change between like cases. The others' mean misses were: HISS 0.36 eV (17%), r²SCAN 0.39 eV (18%). At the Si and Ge of a channel, its barriers counted from H₂ in the gas were on average 0.33 eV too low (21%), and its energies to free an H atom 0.48 eV too high (18%). Some of the measured barriers count from H₂ dissolved in the oxide, which could move that first error by 0.1 eV (6%) either way. Those are all in Si, SiGe, SiC or SiO₂, and no other material's, passivant's or step's energy was checked."}, {"for": ["H₂"], "about": "Plane-wave PAW DFT, with waves that fade out about a cutoff of 510 eV and end at 561, the one k-point (¼, ¼, ¼) and 0.01 eV of Gaussian smearing. A learned potential proposed each route, and r²SCAN and HSE06 each relaxed its ends and its elastic band, unless a member's note says otherwise. The other hybrids are single points on HSE06's path, and the other functionals on r²SCAN's. Each member has its own lowest route, so the partner atoms can differ, as well as what the series changes. A route has a start and an end. Each is this route's own local minimum, with the reactants or the products side by side, and their lowest form can lie well under it. A site alone was relaxed once from the clean stack's structure, with no search for lower forms. Against 10 measured activation energies of H₂'s reaction with dangling bonds and of the H's loss, with zero-point terms, HSE06 was 0.35 eV off on average (16% of their size). That missed our marks, but beat predicting no change between like cases. The others' mean misses were: HISS 0.36 eV (17%), r²SCAN 0.39 eV (18%). At the Si and Ge of a channel, its barriers counted from H₂ in the gas were on average 0.33 eV too low (21%), and its energies to free an H atom 0.48 eV too high (18%). Some of the measured barriers count from H₂ dissolved in the oxide, which could move that first error by 0.1 eV (6%) either way. Those are all in Si, SiGe, SiC or SiO₂, and no other material's, passivant's or step's energy was checked."}], "members": [{"member": "H that leaves", "note": "The step is H in the O vacancy → the vacancy + H on a nearby anion, in a cell of charge +1. In r²SCAN another route's end, with the products placed otherwise, lies 0.35 eV under this one's, so the barrier from there is that much higher.", "HSE06": 1.03, "HISS": 1.26, "r²SCAN": 1.0}, {"member": "H₂", "note": "The step is the O vacancy + H₂ → 2 H on its cations. The two paths differ in whether In14–O143 changes, so some of the functionals' spread may come from that.", "HSE06": 1.48, "HISS": 1.48, "r²SCAN": 1.48, "r²SCAN+rVV10": 1.48, "RPBE": 1.58}, {"member": "a proton that strips its H", "note": "The step is H in the O vacancy + H on a nearby anion → the vacancy + H₂, in a cell of charge +2. In r²SCAN the program warned that an end may lie above its minimum, which would make the barrier from it too low. In r²SCAN an atom over 5 Å away moves by over 0.4 Å between the ends, so the energies may include a change in the stack itself. In r²SCAN another route's start, with the reactants placed otherwise, lies 0.34 eV under this one's, so the barrier from there is that much higher. The two paths differ in whether Hf164–O233 and Zn59–O122 change, so some of the functionals' spread may come from that.", "HSE06": 0.55, "HISS": 0.63, "r²SCAN": 0.41}], "agreement": {"margin": 0.05, "all methods": {"on_each_member's_sign": {"agree": 3, "disagree": 0}, "on_each_pair's_order": {"agree": 3, "disagree": 0}}, "HISS against HSE06": {"on_each_member's_sign": {"agree": 3, "disagree": 0}, "on_each_pair's_order": {"agree": 3, "disagree": 0}, "mean_difference": 0.103, "mean_absolute_difference_as_percent_of_the_mean_size": 10.1, "mean_absolute_difference_in_changes_between_members_as_percent_of_their_mean_size": 24.7}, "r²SCAN against HSE06": {"on_each_member's_sign": {"agree": 3, "disagree": 0}, "on_each_pair's_order": {"agree": 3, "disagree": 0}, "mean_difference": -0.0567, "mean_absolute_difference_as_percent_of_the_mean_size": 5.6, "mean_absolute_difference_in_changes_between_members_as_percent_of_their_mean_size": 15.1}}}, {"quantity": "the reverse barrier, in eV", "methods_and_checks": [{"for": ["H that leaves", "a proton that strips its H"], "about": "Plane-wave PAW DFT, with waves that fade out about a cutoff of 510 eV and end at 561, the one k-point (¼, ¼, ¼) and 0.01 eV of Gaussian smearing. A learned potential proposed each route, and r²SCAN and HSE06 each relaxed its ends and its elastic band, unless a member's note says otherwise. The other hybrids are single points on HSE06's path, and the other functionals on r²SCAN's. Each member has its own lowest route, so the partner atoms can differ, as well as what the series changes. A route has a start and an end. Each is this route's own local minimum, with the reactants or the products side by side, and their lowest form can lie well under it. Against 10 measured activation energies of H₂'s reaction with dangling bonds and of the H's loss, with zero-point terms, HSE06 was 0.35 eV off on average (16% of their size). That missed our marks, but beat predicting no change between like cases. The others' mean misses were: HISS 0.36 eV (17%), r²SCAN 0.39 eV (18%). At the Si and Ge of a channel, its barriers counted from H₂ in the gas were on average 0.33 eV too low (21%), and its energies to free an H atom 0.48 eV too high (18%). Some of the measured barriers count from H₂ dissolved in the oxide, which could move that first error by 0.1 eV (6%) either way. Those are all in Si, SiGe, SiC or SiO₂, and no other material's, passivant's or step's energy was checked."}, {"for": ["H₂"], "about": "Plane-wave PAW DFT, with waves that fade out about a cutoff of 510 eV and end at 561, the one k-point (¼, ¼, ¼) and 0.01 eV of Gaussian smearing. A learned potential proposed each route, and r²SCAN and HSE06 each relaxed its ends and its elastic band, unless a member's note says otherwise. The other hybrids are single points on HSE06's path, and the other functionals on r²SCAN's. Each member has its own lowest route, so the partner atoms can differ, as well as what the series changes. A route has a start and an end. Each is this route's own local minimum, with the reactants or the products side by side, and their lowest form can lie well under it. A site alone was relaxed once from the clean stack's structure, with no search for lower forms. Against 10 measured activation energies of H₂'s reaction with dangling bonds and of the H's loss, with zero-point terms, HSE06 was 0.35 eV off on average (16% of their size). That missed our marks, but beat predicting no change between like cases. The others' mean misses were: HISS 0.36 eV (17%), r²SCAN 0.39 eV (18%). At the Si and Ge of a channel, its barriers counted from H₂ in the gas were on average 0.33 eV too low (21%), and its energies to free an H atom 0.48 eV too high (18%). Some of the measured barriers count from H₂ dissolved in the oxide, which could move that first error by 0.1 eV (6%) either way. Those are all in Si, SiGe, SiC or SiO₂, and no other material's, passivant's or step's energy was checked."}], "members": [{"member": "H that leaves", "note": "The step is H in the O vacancy → the vacancy + H on a nearby anion, in a cell of charge +1. In r²SCAN another route's end, with the products placed otherwise, lies 0.35 eV under this one's, so the barrier from there is that much higher.", "HSE06": 0.57, "HISS": 0.62, "r²SCAN": 0.48}, {"member": "H₂", "note": "The step is the O vacancy + H₂ → 2 H on its cations. The two paths differ in whether In14–O143 changes, so some of the functionals' spread may come from that.", "HSE06": 0.72, "HISS": 0.79, "r²SCAN": 0.7, "r²SCAN+rVV10": 0.7, "RPBE": 0.67}, {"member": "a proton that strips its H", "note": "The step is H in the O vacancy + H on a nearby anion → the vacancy + H₂, in a cell of charge +2. In r²SCAN the program warned that an end may lie above its minimum, which would make the barrier from it too low. In r²SCAN an atom over 5 Å away moves by over 0.4 Å between the ends, so the energies may include a change in the stack itself. In r²SCAN another route's start, with the reactants placed otherwise, lies 0.34 eV under this one's, so the barrier from there is that much higher. The two paths differ in whether Hf164–O233 and Zn59–O122 change, so some of the functionals' spread may come from that.", "HSE06": 0.4, "HISS": 0.5, "r²SCAN": 0.37}], "agreement": {"margin": 0.05, "all methods": {"on_each_member's_sign": {"agree": 3, "disagree": 0}, "on_each_pair's_order": {"agree": 3, "disagree": 0}}, "HISS against HSE06": {"on_each_member's_sign": {"agree": 3, "disagree": 0}, "on_each_pair's_order": {"agree": 3, "disagree": 0}, "mean_difference": 0.0733, "mean_absolute_difference_as_percent_of_the_mean_size": 13.0, "mean_absolute_difference_in_changes_between_members_as_percent_of_their_mean_size": 15.6}, "r²SCAN against HSE06": {"on_each_member's_sign": {"agree": 3, "disagree": 0}, "on_each_pair's_order": {"agree": 3, "disagree": 0}, "mean_difference": -0.0467, "mean_absolute_difference_as_percent_of_the_mean_size": 8.3, "mean_absolute_difference_in_changes_between_members_as_percent_of_their_mean_size": 21.9}}}, {"quantity": "the reaction energy, in eV", "methods_and_checks": [{"for": ["H that leaves", "a proton that strips its H"], "about": "Plane-wave PAW DFT, with waves that fade out about a cutoff of 510 eV and end at 561, the one k-point (¼, ¼, ¼) and 0.01 eV of Gaussian smearing. A learned potential proposed each route, and r²SCAN and HSE06 each relaxed its ends and its elastic band, unless a member's note says otherwise. The other hybrids are single points on HSE06's path, and the other functionals on r²SCAN's. Each member has its own lowest route, so the partner atoms can differ, as well as what the series changes. A route has a start and an end. Each is this route's own local minimum, with the reactants or the products side by side, and their lowest form can lie well under it. Against 10 measured activation energies of H₂'s reaction with dangling bonds and of the H's loss, with zero-point terms, HSE06 was 0.35 eV off on average (16% of their size). That missed our marks, but beat predicting no change between like cases. The others' mean misses were: HISS 0.36 eV (17%), r²SCAN 0.39 eV (18%). At the Si and Ge of a channel, its barriers counted from H₂ in the gas were on average 0.33 eV too low (21%), and its energies to free an H atom 0.48 eV too high (18%). Some of the measured barriers count from H₂ dissolved in the oxide, which could move that first error by 0.1 eV (6%) either way. Those are all in Si, SiGe, SiC or SiO₂, and no other material's, passivant's or step's energy was checked."}, {"for": ["H₂"], "about": "Plane-wave PAW DFT, with waves that fade out about a cutoff of 510 eV and end at 561, the one k-point (¼, ¼, ¼) and 0.01 eV of Gaussian smearing. A learned potential proposed each route, and r²SCAN and HSE06 each relaxed its ends and its elastic band, unless a member's note says otherwise. The other hybrids are single points on HSE06's path, and the other functionals on r²SCAN's. Each member has its own lowest route, so the partner atoms can differ, as well as what the series changes. A route has a start and an end. Each is this route's own local minimum, with the reactants or the products side by side, and their lowest form can lie well under it. A site alone was relaxed once from the clean stack's structure, with no search for lower forms. Against 10 measured activation energies of H₂'s reaction with dangling bonds and of the H's loss, with zero-point terms, HSE06 was 0.35 eV off on average (16% of their size). That missed our marks, but beat predicting no change between like cases. The others' mean misses were: HISS 0.36 eV (17%), r²SCAN 0.39 eV (18%). At the Si and Ge of a channel, its barriers counted from H₂ in the gas were on average 0.33 eV too low (21%), and its energies to free an H atom 0.48 eV too high (18%). Some of the measured barriers count from H₂ dissolved in the oxide, which could move that first error by 0.1 eV (6%) either way. Those are all in Si, SiGe, SiC or SiO₂, and no other material's, passivant's or step's energy was checked."}], "members": [{"member": "H that leaves", "note": "The step is H in the O vacancy → the vacancy + H on a nearby anion, in a cell of charge +1. In r²SCAN another route's end, with the products placed otherwise, lies 0.35 eV under this one's, so the barrier from there is that much higher.", "HSE06": 0.46, "HISS": 0.64, "r²SCAN": 0.51}, {"member": "H₂", "note": "The step is the O vacancy + H₂ → 2 H on its cations. The two paths differ in whether In14–O143 changes, so some of the functionals' spread may come from that.", "HSE06": 0.76, "HISS": 0.69, "r²SCAN": 0.78, "r²SCAN+rVV10": 0.79, "RPBE": 0.92}, {"member": "a proton that strips its H", "note": "The step is H in the O vacancy + H on a nearby anion → the vacancy + H₂, in a cell of charge +2. In r²SCAN the program warned that an end may lie above its minimum, which would make the barrier from it too low. In r²SCAN an atom over 5 Å away moves by over 0.4 Å between the ends, so the energies may include a change in the stack itself. In r²SCAN another route's start, with the reactants placed otherwise, lies 0.34 eV under this one's, so the barrier from there is that much higher. The two paths differ in whether Hf164–O233 and Zn59–O122 change, so some of the functionals' spread may come from that.", "HSE06": 0.15, "HISS": 0.13, "r²SCAN": 0.04}], "agreement": {"margin": 0.05, "all methods": {"on_each_member's_sign": {"agree": 2, "disagree": 0, "too_close_to_tell": 1}, "on_each_pair's_order": {"agree": 2, "disagree": 0, "too_close_to_tell": 1}}, "HISS against HSE06": {"on_each_member's_sign": {"agree": 3, "disagree": 0}, "on_each_pair's_order": {"agree": 2, "disagree": 0, "too_close_to_tell": 1}, "mean_difference": 0.03, "mean_absolute_difference_as_percent_of_the_mean_size": 19.7, "mean_absolute_difference_in_changes_between_members_as_percent_of_their_mean_size": 41.0}, "r²SCAN against HSE06": {"on_each_member's_sign": {"agree": 2, "disagree": 0, "too_close_to_tell": 1}, "on_each_pair's_order": {"agree": 3, "disagree": 0}, "mean_difference": -0.0133, "mean_absolute_difference_as_percent_of_the_mean_size": 13.1, "mean_absolute_difference_in_changes_between_members_as_percent_of_their_mean_size": 26.2}}}]}